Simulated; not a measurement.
{"formula": "NaBa2CeF8", "space_group": "I-4m2", "property": "electric field gradients and quadrupole couplings", "method": {"name": "r²SCAN+U (U = 1 eV on Ce)", "program": "dft", "known_error": "In our tests on 74 crystals, none a known magnet or with a U, 83 quadrupole couplings lay typically 10% from the measured ones, but small ones can be far off, and in four salts with nearly degenerate d orbitals Fe's Mössbauer splittings were mostly 1.6 to 3 times too large."}, "notes": ["The gradients are for atoms at rest. Vzz is the tensor's principal value of largest size. A coupling is the size of eQVzz/h, for the isotope's tabulated quadrupole moment Q (Stone, IAEA, INDC(NDS)-0833, 2021). A site's number counts its element's sites in the structure's order.", "Spin–orbit coupling is left out, which can move the gradients at and beside Ce. In our tests it moved some heavy elements' by next to nothing, and Bi's in Bi₂Se₃ by over half.", "The remaining notes are on the crystal's structure and ground state.", "In our tests on UO₂, CeO₂ and CeF₃, the gap in r²SCAN+U was about 1 to 3 eV too narrow (against the measured gaps in Chen and Kaltsoyannis, J. Phys. Chem. C 126, 11426, 2022; Lukens et al., Chemical Science, 2023; and Itoh et al., Journal of Luminescence, 2009).", "r²SCAN+U can choose the wrong magnetic order, or give one to a crystal that really has none."], "caution": "Some of these results are doubtful; see the notes after them.", "structure": {"cell": {"a": 5.958, "c": 11.833}, "sites": [["Na", "2a", 0, 0, 0], ["Ba", "2b", 0, 0, 0.5], ["Ba", "2c", 0, 0.5, 0.25], ["Ce", "2d", 0, 0.5, 0.75], ["F", "16j", 0.2301, 0.262, 0.8693]], "relaxed_in": "r²SCAN+U (U = 1 eV on Ce)", "starting_structure": "a calculated one from the Alexandria database"}, "values": {"sites": {"Na": {"Vzz_1e21_V_per_m2": -0.18, "asymmetry": 0.1, "Vzz_axis": "at 45° to its shortest bond (to F)", "isotope": "23Na", "quadrupole_coupling_size_MHz": 0.452, "highest_NQR_line_MHz": 0.226}, "Ba1": {"Vzz_1e21_V_per_m2": -0.53, "asymmetry": 0.72, "isotope": "137Ba", "quadrupole_coupling_size_MHz": 3.0, "highest_NQR_line_MHz": 1.63}, "Ba2": {"Vzz_1e21_V_per_m2": 6.99, "asymmetry": 0.0, "isotope": "137Ba", "quadrupole_coupling_size_MHz": 39.9, "highest_NQR_line_MHz": 19.9}, "Ce": {"Vzz_1e21_V_per_m2": null}, "F": {"Vzz_1e21_V_per_m2": 1.56, "asymmetry": 0.18}}}, "ground_state": {"method": "r²SCAN+U", "program": "dft", "energy_above_hull_meV_per_atom": 48, "magnetic_order": "ferromagnetic", "kind_of_order_is_decided_in_this_method": false}, "notes_on_the_results": {"notes": ["In 10²¹ V/m², Vzz comes out as −1.38 (asymmetry 0.95) at Ce. That isn't given as a value, since the f shell may be partly filled, and this calculation can't be relied on for which of its orbitals are filled.", "The gradients are those of the magnetic state, whose order, uneven filling of the orbitals or slight distortion can give a site a gradient or an asymmetry that the structure's symmetry forbids. Where it makes a site's atoms differ, the largest is given. Vzz runs from +1.48 to +1.56 at F. An NQR line leaves out the hyperfine field of that order, which would split it.", "Where the asymmetry is near 1, Vzz's sign and axis say little.", "The remaining notes are on the crystal's structure and ground state.", "The magnetic order is undecided, since the lowest states are too close to rank with confidence.", "An order of the f orbitals strains the crystal by up to 0.4% and shifts atoms by up to 0.04 Å, which is averaged out in the structure that is given.", "The electrons with a U may settle in several states, and this is the lowest that a search found in this cell."]}, "run_times": {"this_property": ["r²SCAN+U single point with electric field gradients (12 atoms, 200 k-points, spin-polarised): 53 s on 16 vCPUs (Intel Xeon)."]}}